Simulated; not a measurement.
{"formula": "DyAlO3", "space_group": "Pnma", "property": "band gap's change with temperature", "method": {"name": "the non-adiabatic theory of Allen, Heine and Cardona, with r²SCAN's electrons and harmonic phonons from displaced atoms in a supercell", "program": "VASP 6.6.1, with our DFT code for the Born charges, the electronic permittivity and the expansion's effect on the gap; UPET 0.3.1 for the learned potentials; phonopy 4.13.0 to test the phonons; and our own scripts for the force constants, the longest polar waves, Fröhlich's estimate and the expansion", "known_error": "In our tests on tetrahedral group IV, III–V and II–VI semiconductors, 12 slopes near 300 K were typically 12% off measurement, mostly too gentle, and 15 zero-point shifts 40% off (most against the values in Miglio et al., arXiv:2011.12765), mostly too large in size, but other crystals may err far more: in LiH the method missed nearly all of the gap's measured fall from 0 to 300 K."}, "notes": ["Each shift, and each change of the cell, is from the static crystal, whose atoms are at rest. A band edge's shift is positive upward in energy. The edges' wave vectors are the ground state's, and a real or warm crystal may order its valleys otherwise. Excitons, spin–orbit coupling and the phonons' anharmonicity are left out.", "The thermal expansion is by the quasi-harmonic approximation to first order, in the learned potential PET-OMat, on a structure that the potential relaxed and DFT didn't. Its strains are put on the cell that is given, and DFT gives their effect on the gap.", "Such potentials' expansions are typically 10 to 20% off measurement, and sometimes far more, and they often err on which axis expands more.", "Of the learned potentials that we use for expansion, no other suits all its elements, to check it by.", "The phonons were calculated in one supercell, of 80 atoms and with one wave vector for its electrons, and interpolated to a mesh of 14×10×14, with a correction for longer polar waves.", "A broadening of the levels by 20 meV leaves the polar phonons' part of the slope unsure by about 20%, and usually too steep.", "Those runs hold the 4f electrons of Dy in the core.", "Fröhlich's binding, αħω, is what the field of the polar phonons alone would give a carrier at its band edge, and is only for comparison. Its mass is the square of the mean of √m over directions and over the edge's bands, a polar phonon's energy from the edge.", "A band edge's k is in the reciprocal vectors of the cell that is given.", "The remaining notes are on the crystal's structure and ground state.", "Dy is calculated as trivalent, with its 4f electrons held in the core, so their moment and levels are left out. Its PAW file is pslibrary's, regenerated with an added f projector that was set by agreement with VASP.", "The gap in r²SCAN is usually too narrow, but the 4f levels that are left out, above all Pr's and Tb's, can really lie inside a wide gap, and make the real one narrower still."], "caution": "The crystal's structure or ground state is in some doubt; see the notes after the results.", "values": {"slope_at_300_K_meV_per_K": null, "zero_point_shift_meV": null, "shift_at_300_K_meV": null, "change_from_0_to_300_K_meV": null, "band_gap_at_300_K_in_r²SCAN_eV": null, "by_vibrations_at_a_fixed_lattice": {"slope_at_300_K_meV_per_K": -0.74, "zero_point_shift_meV": -578, "shift_at_300_K_meV": -694}, "valence_edge_at_a_fixed_lattice": {"at": "Γ", "slope_at_300_K_meV_per_K": 0.31, "zero_point_shift_meV": 285, "shift_at_300_K_meV": 330}, "conduction_edge_at_a_fixed_lattice": {"at": "a point near k = (0, 0, 0.13)", "slope_at_300_K_meV_per_K": -0.43, "zero_point_shift_meV": -293, "shift_at_300_K_meV": -364}, "frohlich_coupling": {"hole": 4.0, "electron": 3.6}, "frohlich_binding_meV": {"hole": 305, "electron": 277}, "frohlich_mass_m_e": {"hole": 2.2, "electron": 1.8}, "mean_electronic_permittivity": 3.9, "mean_static_permittivity": 16.4, "mean_polar_phonon_meV": 77, "mean_phonon_meV": 50, "rms_displacement_along_one_axis_pm": {"O": {"0 K": 5.1, "300 K": 6.5}, "Al": {"0 K": 4.1, "300 K": 5.5}, "Dy": {"0 K": 3.0, "300 K": 6.0}}}, "measured": ["Measured: static permittivity 18 (perovskite, ceramic, at microwave frequency).", "Measured: static permittivity 17.6 (ceramic, at 10 GHz)."], "structure": {"cell": {"a": 5.319, "b": 7.371, "c": 5.171}, "sites": [["Dy", "4c", 0.0531, 0.25, 0.4874], ["Al", "4a", 0, 0, 0], ["O", "4c", 0.4786, 0.25, 0.5844], ["O", "8d", 0.207, 0.5446, 0.7069]], "relaxed_in": "r²SCAN", "starting_structure": "a calculated one from the Materials Project"}, "ground_state": {"method": "r²SCAN", "program": "our DFT code", "energy_above_hull_meV_per_atom": 0, "band_gap_eV": 6.39, "magnetic_order_without_4f_moments": "none"}, "notes_on_the_results": {"notes": ["The expansion changes the volume by +0.87% at 0 K and +1.25% at 300 K, by which temperature it has changed a by +0.39%, b by +0.44% and c by +0.41%.", "That would move the gap by −15 meV at 0 K and −22 meV at 300 K, with a slope of −0.048 meV/K.", "With that expansion the gap's shifts at 0 and 300 K would be −593 and −716 meV, with a slope of −0.784 meV/K. Those totals are too unsure to be among the values, and the shifts at a fixed lattice aren't those of a real crystal.", "Halving that mesh moves the shifts at 0 and 300 K by 11 and 11 meV, and the slope by 0.02 meV/K.", "In VASP's runs for the vibrations, the gap between the wave vectors of the ground state's edges is 6.41 eV before any shift.", "The remaining notes are on the crystal's structure and ground state.", "Learned potentials relaxed some other structures of this formula and put them higher, and DFT didn't calculate them, so one may still be lower."]}, "run_times": {"this_property": ["Our DFT code, r²SCAN single point, 5 runs (20 atoms): from 7 s (54 k-points) to 19 s (200 k-points) on 4 vCPUs, summing to 70 s.", "Our DFT code, r²SCAN DFPT permittivity and Born charges with their ground state (20 atoms, 54 k-points, 96-point k-mesh for the field's response in a reduced basis): 84 s on 16 vCPUs (AMD EPYC).", "The learned potential PET-OMat, relaxation, and quasi-harmonic phonons in supercells (20-atom unit cell): 4.9 min on 4 vCPUs (AMD EPYC).", "Our DFT code, r²SCAN single point with band energies, 8 runs (20 atoms, 54 k-points): from 6 s (bands at 1 k-point) to 16 s (bands at 44 k-points) on 4 vCPUs, summing to 99 s."]}}